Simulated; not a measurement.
{"formula": "BaSnO2", "space_group": "P2_1/c", "property": "phonon spectrum", "method": {"name": "harmonic phonons by finite displacements in r²SCAN", "program": "The DFT code for the forces and phonopy 4.13 for the interpolation, with our own scripts for the force constants and sums", "known_error": "In our tests of r²SCAN on insulators without moments, the highest optical frequency at Γ, without any longitudinal shift, was typically 1.3% from the measured one (91 crystals) and the entropy at 298 K 1.2% (62), with nine in ten within about 6 and 4%, but one soft polar mode was 30% too low."}, "notes": ["The force constants are from frozen waves at 8 distinct wavevectors, on a superlattice that is at least 10 Å across.", "The LO–TO splitting is from Born charges and ε∞ found by perturbation theory with r²SCAN.", "The sums over the modes are given whether or not the crystal survives to each temperature, and leave out anharmonicity and thermal expansion.", "An instability between the calculated wavevectors could be missed, as could a weak one to a uniform strain.", "The Debye temperature is that of a Debye spectrum with the same mean frequency, and can lie far from the usual one, which rests on the sound waves.", "The dispersion's lines are in the reciprocal axes of the conventional cell, and run from Γ up to the wave that doubles the primitive cell. A point with * is interpolated, which is least sure for the lowest branches, and can make a real mode imaginary. At ζ = 0 the longitudinal modes have their shift for that direction.", "Wavevectors q are in the reciprocal axes of the conventional cell.", "The values leave out spin–orbit coupling.", "The remaining notes are on the crystal's structure and ground state.", "The gap in r²SCAN is typically 20 to 30% too narrow, by our tests."], "structure": {"cell": {"a": 5.268, "b": 11.015, "c": 5.464, "beta": 92.37}, "sites": [["Ba", "4e", 0.0149, 0.1263, 0.2418], ["Sn", "4e", 0.4893, 0.6285, 0.7556], ["O", "4e", 0.1221, 0.1288, 0.7329], ["O", "4e", 0.448, 0.6979, 0.1063]], "relaxed_in": "r²SCAN", "starting_structure": "a calculated one from the Open Quantum Materials Database"}, "values": {"has_imaginary_modes": false, "highest_frequency_cm-1": 621, "optical_frequencies_at_gamma_cm-1": [47, 52, 58, 67, 74, 76, 77, 83, 84, 90, 98, 100, 100, 108, 114, 118, 126, 136, 139, 144, 149, 150, 154, 164, 189, 211, 212, 216, 256, 269, 281, 286, 311, 312, 322, 367, 401, 448, 455, 472, 480, 492, 495, 570, 621], "frequencies_at_zone_boundary_cm-1": {"q = (0, 1/2, 0)": [30, 30, 34, 34, 51, 51, 66, 66, 83, 83, 85, 85, 93, 93, 100, 100, 112, 112, 125, 125, 141, 141, 148, 148, 159, 159, 176, 176, 210, 210, 253, 253, 277, 277, 298, 298, 316, 316, 402, 402, 456, 456, 476, 476, 494, 494, 620, 620], "q = (1/2, 0, 1/2)": [34, 34, 48, 48, 52, 52, 66, 66, 79, 79, 84, 84, 88, 88, 93, 93, 124, 124, 128, 128, 142, 142, 153, 153, 158, 158, 180, 180, 233, 233, 239, 239, 311, 311, 317, 317, 355, 355, 366, 366, 489, 489, 493, 493, 576, 576, 583, 583], "q = (0, 0, 1/2)": [43, 43, 51, 51, 63, 63, 73, 73, 79, 79, 86, 86, 96, 96, 107, 107, 114, 114, 129, 129, 140, 140, 147, 147, 162, 162, 206, 206, 241, 241, 249, 249, 298, 298, 319, 319, 338, 338, 360, 360, 448, 448, 455, 455, 561, 561, 580, 580], "q = (1/2, 1/2, 1/2)": [43, 43, 48, 48, 61, 61, 66, 66, 77, 77, 81, 81, 87, 87, 90, 90, 126, 126, 126, 126, 148, 148, 154, 154, 167, 167, 171, 171, 233, 233, 240, 240, 312, 312, 317, 317, 359, 359, 360, 360, 490, 490, 492, 492, 578, 578, 582, 582], "q = (1/2, 0, 0)": [48, 52, 53, 56, 56, 63, 64, 75, 76, 81, 81, 91, 93, 99, 105, 107, 114, 115, 124, 130, 138, 140, 142, 142, 143, 154, 159, 169, 209, 215, 217, 251, 280, 282, 283, 295, 350, 363, 368, 378, 491, 491, 494, 494, 552, 559, 575, 617], "q = (1/2, 1/2, 0)": [52, 52, 57, 57, 60, 60, 73, 73, 81, 81, 81, 81, 96, 96, 104, 104, 111, 111, 132, 132, 136, 136, 142, 142, 156, 156, 159, 159, 212, 212, 237, 237, 282, 282, 286, 286, 359, 359, 372, 372, 492, 492, 492, 492, 549, 549, 604, 604], "q = (0, 1/2, 1/2)": [54, 54, 57, 57, 60, 60, 68, 68, 77, 77, 79, 79, 97, 97, 109, 109, 119, 119, 125, 125, 142, 142, 146, 146, 186, 186, 188, 188, 244, 244, 245, 245, 307, 307, 315, 315, 343, 343, 353, 353, 452, 452, 452, 452, 566, 566, 575, 575]}, "dispersion_cm-1": {"(ζ, 0, 0)": {"ζ = 0": [0, 0, 0, 47, 52, 58, 67, 74, 76, 77, 83, 87, 90, 99, 100, 100, 108, 118, 126, 136, 139, 139, 149, 150, 153, 155, 164, 193, 211, 216, 217, 256, 269, 281, 286, 311, 314, 344, 367, 401, 448, 455, 480, 492, 495, 570, 570, 621], "ζ = 1/4*": [32, 33, 53, 54, 56, 58, 62, 69, 80, 82, 84, 85, 89, 92, 98, 107, 111, 117, 128, 134, 136, 140, 144, 147, 153, 157, 163, 173, 209, 213, 217, 255, 274, 281, 290, 292, 345, 352, 365, 389, 470, 478, 491, 493, 514, 569, 571, 618], "ζ = 1/2": [48, 52, 53, 56, 56, 63, 64, 75, 76, 81, 81, 91, 93, 99, 105, 107, 114, 115, 124, 130, 138, 140, 142, 142, 143, 154, 159, 169, 209, 215, 217, 251, 280, 282, 283, 295, 350, 363, 368, 378, 491, 491, 494, 494, 552, 559, 575, 617]}, "(0, ζ, 0)": {"ζ = 0": [0, 0, 0, 47, 52, 58, 67, 74, 77, 80, 84, 90, 90, 98, 100, 100, 108, 115, 125, 126, 136, 144, 146, 149, 150, 154, 164, 189, 211, 212, 247, 256, 274, 281, 286, 311, 312, 323, 401, 404, 455, 457, 472, 480, 492, 495, 619, 621], "ζ = 1/4*": [16, 18, 26, 42, 47, 61, 66, 70, 78, 82, 84, 88, 90, 96, 100, 100, 109, 114, 125, 126, 138, 144, 147, 149, 155, 159, 163, 186, 210, 211, 248, 255, 274, 283, 286, 309, 312, 320, 401, 404, 455, 457, 473, 479, 493, 495, 619, 620], "ζ = 1/2": [30, 30, 34, 34, 51, 51, 66, 66, 83, 83, 85, 85, 93, 93, 100, 100, 112, 112, 125, 125, 141, 141, 148, 148, 159, 159, 176, 176, 210, 210, 253, 253, 277, 277, 298, 298, 316, 316, 402, 402, 456, 456, 476, 476, 494, 494, 620, 620]}, "(0, 0, ζ)": {"ζ = 0": [0, 0, 0, 47, 52, 58, 67, 74, 76, 77, 83, 90, 93, 100, 100, 104, 108, 115, 118, 126, 136, 139, 145, 149, 150, 153, 164, 193, 211, 216, 253, 256, 269, 281, 286, 311, 322, 328, 367, 401, 448, 455, 472, 480, 492, 570, 582, 621], "ζ = 1/4*": [29, 29, 50, 54, 55, 59, 65, 71, 75, 79, 81, 82, 96, 100, 102, 110, 111, 117, 122, 123, 137, 145, 151, 152, 155, 158, 185, 197, 225, 231, 246, 257, 280, 290, 307, 313, 325, 337, 357, 386, 449, 450, 457, 471, 525, 574, 581, 598], "ζ = 1/2": [43, 43, 51, 51, 63, 63, 73, 73, 79, 79, 86, 86, 96, 96, 107, 107, 114, 114, 129, 129, 140, 140, 147, 147, 162, 162, 206, 206, 241, 241, 249, 249, 298, 298, 319, 319, 338, 338, 360, 360, 448, 448, 455, 455, 561, 561, 580, 580]}}, "density_of_states": {"bin_width_cm-1": 40, "percent_of_modes": [2, 18, 16, 16, 5, 6, 3, 7, 5, 4, 0, 4, 4, 2, 5, 1]}, "mean_frequency_cm-1": 222, "mean_frequency_by_element_cm-1": {"Ba": 89, "Sn": 148, "O": 325}, "debye_temperature_of_the_mean_frequency_K": 425, "widest_gap_cm-1": 44, "branch_groups": [{"branches": 32, "range_cm-1": [0, 257], "kinetic_energy_percent": {"Ba": 37, "Sn": 32, "O": 30}}, {"branches": 8, "range_cm-1": [269, 404], "kinetic_energy_percent": {"O": 87, "Sn": 13}}, {"branches": 8, "range_cm-1": [448, 621], "kinetic_energy_percent": {"O": 92}}], "zero_point_energy_meV_per_atom": 41.2, "vibrational_free_energy_meV_per_atom": {"50 K": 40, "100 K": 36, "200 K": 17, "298 K": -12, "600 K": -140, "1000 K": -369}, "vibrational_entropy_J_per_K_mol_atoms": {"50 K": 4.7, "100 K": 12.2, "200 K": 23.9, "298 K": 32.2, "600 K": 48.4, "1000 K": 60.9}, "isochoric_heat_capacity_J_per_K_mol_atoms": {"50 K": 7.8, "100 K": 13.8, "200 K": 19.6, "298 K": 22.0, "600 K": 24.1, "1000 K": 24.6}, "isochoric_specific_heat_at_298_K_J_per_g_K": 0.305, "mean_on_site_force_constant_N_per_m": {"Ba": 77, "Sn": 243, "O": 123}, "rms_displacement_along_one_axis_at_298_K_Å": {"Ba": 0.109, "Sn": 0.099, "O": 0.129}, "rms_displacement_along_one_axis_at_0_K_Å": {"Ba": 0.041, "Sn": 0.038, "O": 0.068}, "rms_displacement_by_axis_at_298_K_Å": {"Ba": {"a": 0.12, "b": 0.105, "c": 0.1}, "Sn": {"a": 0.09, "b": 0.102, "c": 0.104}, "O": {"a": 0.133, "b": 0.133, "c": 0.119}}}, "ground_state": {"method": "r²SCAN", "program": "dft", "energy_above_hull_meV_per_atom": 89, "magnetic_order": "none"}, "notes_on_the_results": {"notes": ["The optical frequencies at Γ are without the shift of the longitudinal modes, which takes none above the highest.", "The zone's boundary is listed only where a wave doubles the cell. The softest mode there has 49% of its kinetic energy on Ba, 40% on Sn and 11% on O, and moves the atoms mostly along a."]}, "run_times": {"this_property": ["r²SCAN single point (16 atoms, 96 k-points): 41 s on 4 vCPUs (AMD EPYC).", "r²SCAN single point, 108 runs: from 12 s (16 atoms, 96 k-points) to 46 s (32 atoms, 48 k-points) on 16 vCPUs (AMD EPYC), summing to 56 min.", "r²SCAN DFPT permittivity and Born charges with their ground state (16 atoms, 48 k-points, further k-points of its own for the field's response): 31 s on 16 vCPUs (AMD EPYC).", "phonopy, phonon spectrum and thermal properties from given force constants (16 atoms): 4 s on 4 vCPUs (AMD EPYC).", "phonopy, phonon density of states from given force constants (16 atoms): 2 s on 4 vCPUs (AMD EPYC).", "phonopy, phonon dispersion from given force constants (16 atoms): 2 s on 4 vCPUs (AMD EPYC).", "Together these used 15 vCPU-hours."]}}